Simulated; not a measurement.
{"formula": "Na2Al(OH)4Cl", "space_group": "P4/nmm", "property": "effective masses", "method": {"name": "r²SCAN without spin–orbit coupling or phonons, as the bare bands' conductivity masses, averaged over each edge's carriers at 300 K", "program": "The DFT code and BoltzTraP2 26.3.1", "known_error": "We have no test on bands as narrow as its holes', whose masses depend strongly on the functional, and whose real carriers often hop as small polarons, while in our tests the electrons' masses of 12 semiconductors were 8% off HSE06's."}, "notes": ["A carrier's mass is the harmonic mean over directions.", "The distance to the next band is the least at one k-point, among the states within 0.1 eV of the edge.", "The remaining notes are on the crystal's structure and ground state.", "The gap in r²SCAN is typically 20 to 30% too narrow, by our tests."], "structure": {"origin_choice": 2, "cell": {"a": 7.509, "c": 4.999}, "sites": [["Na", "4d", 0, 0, 0], ["Al", "2b", 0.75, 0.25, 0.5], ["O", "8i", 0.25, 0.5641, 0.2836], ["H", "8i", 0.25, 0.0424, 0.3926], ["Cl", "2c", 0.25, 0.25, 0.7355]], "relaxed_in": "r²SCAN", "starting_structure": "a calculated one from the Materials Project"}, "values": {"electron_mass_mₑ": 0.47, "electron_density_of_states_mass_mₑ": 0.46, "effective_density_of_conduction_states_at_300_K_per_cm3": 8e+18, "conduction_bottom_at": "Γ", "distance_to_the_next_conduction_band_eV": 1.94, "hole_mass_mₑ": 4.1, "hole_masses_by_direction_mₑ": {"in the ab plane": 2.9, "along c": 26}, "hole_density_of_states_mass_mₑ": 5.3, "effective_density_of_valence_states_at_300_K_per_cm3": 3e+20, "valence_top_at": "Γ", "distance_to_the_next_valence_band_eV": 0.21}, "ground_state": {"method": "r²SCAN", "program": "dft", "energy_above_hull_meV_per_atom": 6, "magnetic_order": "none"}, "run_times": {"this_property": ["r²SCAN single point with band energies, 5 runs (24 atoms, 45 k-points): from 6 s (bands at 30 k-points) to 17 s (bands at 320 k-points) on 16 vCPUs (AMD EPYC), summing to 56 s.", "r²SCAN single point with band energies (24 atoms, 45 k-points, bands at 16 k-points): 11 s on 4 vCPUs (AMD EPYC).", "BoltzTraP2, band interpolation and Boltzmann transport (24 atoms, 6 bands, 325 irreducible k-points): 8 s on 4 vCPUs (Intel Xeon).", "Together these used 16 vCPU-minutes."]}}